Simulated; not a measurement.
{"formula": "BaZnPF", "space_group": "P4/nmm", "property": "point defect", "of": {"defect": "K on Ba's site"}, "method": {"name": "r²SCAN supercell at one k-point, searched from several starting structures in PBEsol, corrected for its size, and set against HSE06's band edges", "program": "VASP 6.6.1, with our DFT code for the band edges and the permittivity, and pydefect 0.10.1 for the correction", "known_error": "Twenty-four acceptors' levels were 0.26 eV from measured ones on average, and mostly too deep; formation energies were 0.5 eV off for Schottky and Frenkel pairs, nearly all in halides, and a like calculation of neutral oxygen vacancies was 0.8 eV off."}, "notes": ["Charges from +1 to −1 were calculated, in a supercell of 64 atoms whose images lie 11.7 Å apart. There, at one mean-value k-point, away from Γ, VASP relaxed seven defect structures with PBEsol, and then, with r²SCAN, the best at each charge that the defect held. A relaxation stops, often at its first step in the second functional, once it is predicted to gain under 4 meV more in the first or 8 meV in the second, and that gain is counted. One that runs out of steps may have up to 50 meV left. The size correction (after Kumagai and Oba) uses a static permittivity of 12.8 to 17.4 by axis.", "Only the nearest neighbours are listed, so longer bonds may be left out."], "caution": "Some of these results are doubtful; see the notes after them.", "structure": {"origin_choice": 2, "cell": {"a": 4.141, "c": 9.497}, "sites": [["Ba", "2c", 0.25, 0.25, 0.3312], ["Zn", "2a", 0.75, 0.25, 0], ["P", "2c", 0.25, 0.25, 0.8531], ["F", "2b", 0.75, 0.25, 0.5]], "relaxed_in": "r²SCAN", "starting_structure": "a measured one from the Crystallography Open Database"}, "values": {"stable_charges": null, "transition_levels": null, "formation_energy_with_fermi_level_at_valence_band_top_eV": null, "formation_energy_with_fermi_level_in_mid_gap_eV": null}, "ground_state": {"method": "r²SCAN", "program": "our DFT code", "energy_above_hull_meV_per_atom": 0, "magnetic_order": "none"}, "notes_on_the_results": {"notes": ["The band edges are HSE06's, by our DFT code, 1.2 eV apart. Aligned by the mean electrostatic potential, HSE06's valence-band top lies 0.29 eV below r²SCAN's, and its conduction-band bottom 0.20 eV above r²SCAN's, whose gap is 0.74 eV with the supercell's settings. Unless it is said below, a deep level stays put while those edges move, so its depth changes by that edge's shift.", "The defect's levels aren't settled, since at a charge of +1 a run didn't finish or didn't settle.", "The study goes on without counting those runs of the defect, so none of the numbers below is settled. That leaves no calculated state at a charge of +1, though one there may be stable. It may lie far lower, so any formation energy below may be far too high, and any charge beyond those that were calculated is a guess. As the Fermi level rises through the gap, the defect's charge goes from 0 to −1. (0/−1) is shallow: no deeper state of its hole was found, and a hydrogen-like model with a calculated band mass of 0.86 free-electron masses binds it by roughly 0.047 eV.", "At a charge of −1, it has 4 F at 2.64 Å and 4 P at 3.47 Å, where Ba had 4 F at 2.62 Å and 4 P at 3.41 Å.", "Formation energy, not settled: 0.34 eV with the Fermi level in mid-gap (0.91 eV at the valence-band top and −0.27 eV at the conduction-band bottom), under the conditions of growth that favour the defect most, with chemical potentials, counted from the elements at 0 K, of −1.15 eV for K and −3.08 eV for Ba, in equilibrium with solid BaF₂ from the Materials Project, solid ZnP₂ from the Materials Project, solid KZn₄P₃ from the Materials Project and solid KZnP from the Materials Project. Where the energy is below zero, the defect would form until it had moved the Fermi level.", "At a charge of +1 at least one starting structure didn't settle, or rearranged the whole cell, and is left out.", "The remaining notes are on the crystal's structure and ground state.", "At its size, the gap in r²SCAN is typically 20 to 40% too narrow, by our tests, and can be under half the real one."]}, "run_times": {"this_property": ["Our DFT code, r²SCAN single point (8 atoms, 64 k-points): 8 s on 4 vCPUs (AMD EPYC).", "Our DFT code, HSE06 single point (8 atoms, 147 k-points): 25 s on 16 vCPUs (Intel Xeon).", "Our DFT code, r²SCAN single point with band energies (8 atoms, 147 k-points, bands at 4 k-points): 6 s on 4 vCPUs (Intel Xeon).", "Our DFT code, r²SCAN DFPT Γ-point phonons, permittivity and Born charges with their ground state (8 atoms, 256 k-points, further k-points of its own for the field's response): 48 s on 16 vCPUs (AMD EPYC).", "pydefect, finite-size charge corrections, 5 runs: 2 to 3 s each on 4 vCPUs, summing to 12 s.", "Its runs, timed or not, include those on the perfect crystal, and any on an element, but not those behind its hull of competing phases."]}}